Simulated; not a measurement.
{"formula": "KZr2F8", "space_group": "C2/m", "property": "orbital make-up of the electronic states", "method": {"name": "r²SCAN, with Löwdin's projections of the states", "program": "our DFT code", "known_error": "In our tests on 61 crystals, our DFT code and VASP agreed within 0.05 eV on a centre and 1 point on a share nine times in ten, but another choice of orbitals often changes a share by 10 to 60% of itself, and typically moves a centre by 0.1 eV, or by 0.3 for an early metal's d and 0.7 for a metal's p."}, "notes": ["Our DFT code projects the states on free atoms' orbitals, made orthogonal by Löwdin's method, and our own script averages over energy, so counts and shares are approximate.", "A shell's centre is the mean energy of the middle 80% of its filled states, over all its element's atoms, and its marks are the means around their 10% and 90% points. Its count includes its share of the bonds, so a formally empty shell has one too.", "What a shell has below the lowest energy that is counted, as in the 2s bands of N, O and F, is left out, so its count can be short.", "Energies are from the Fermi level, and states are counted down to −12 eV, or −17 for K 3p. A shell may have gaps between its marks, so its centre is a mean and needn't be a level. Weight in a distant band can pull a mark far out, and the centre too.", "Densities of states are of both spins, and are converged to about 5%, except beside narrow peaks and in dips. Those at the Fermi level are averaged over about 0.1 eV, so beside a steep edge they take in its tail.", "The empty d shell of K isn't projected on, though those of Ca, Sr and Ba are. So the other atoms' figures take in part of that weight, and can read up to about a fifth higher than they would beside one of those three.", "The rest of the states lies in shells that aren't named, such as most elements' outer s, or in no orbital, as between the atoms. Most metals' empty p shells aren't projected on, so their neighbours' counts and shares take in part of that weight.", "The remaining notes are on the crystal's structure and ground state.", "Without a U, r²SCAN can turn an insulating oxide or halide with moments into a metal.", "r²SCAN can give a metal moments that are too large, or that the real one lacks, and can choose the wrong order."], "caution": "The crystal's structure or ground state is in some doubt; see the notes after the results.", "values": {"filled_shells": {"K 3p": {"electrons_per_atom": 6.0, "centre_eV": -15.03, "lower_mark_eV": -15.1, "upper_mark_eV": -15.0}, "Zr 4d": {"electrons_per_atom": 1.7, "centre_eV": -7.07, "lower_mark_eV": -9.8, "upper_mark_eV": -0.1}, "F 2p": {"electrons_per_atom": 5.6, "centre_eV": -7.98, "lower_mark_eV": -9.5, "upper_mark_eV": -6.7}}, "states_at_the_fermi_level_per_eV_per_atom": 0.26, "mean_states_per_eV_per_atom_in_ranges_from_the_fermi_level": {"−1.5 to 0 eV": 0.061, "−0.3 to 0 eV": 0.2, "0 to 0.3 eV": 0.21, "0 to 1.5 eV": 0.29}, "shares_at_the_fermi_level_percent": {"Zr 4d": 87, "F 2p": 10, "the rest": 3}, "states_at_the_fermi_level_per_eV_per_atom_of_its_element": {"Zr 4d": 1.23, "F 2p": 0.036}}, "structure": {"cell": {"a": 6.701, "b": 10.097, "c": 4.158, "beta": 100.55}, "sites": [["K", "2a", 0, 0, 0], ["Zr", "4h", 0, 0.3203, 0.5], ["F", "4g", 0, 0.2664, 0], ["F", "4i", 0.4066, 0, 0.2332], ["F", "8j", 0.1908, 0.1432, 0.5659]], "relaxed_in": "r²SCAN", "starting_structure": "a calculated one from the Alexandria database"}, "ground_state": {"method": "r²SCAN", "program": "our DFT code", "energy_above_hull_meV_per_atom": 25, "magnetic_order": "ferromagnetic", "kind_of_order_is_decided_in_this_method": false}, "notes_on_the_results": {"notes": ["Within 1.5 eV of the Fermi level the density of states, per eV and atom and averaged over about 0.1 eV, is highest (0.78) at +1.35 eV. Unaveraged, it is under 0.002, as in a gap or a very light band, from about −6.32 to −0.57 eV.", "The remaining notes are on the crystal's structure and ground state.", "The magnetic order is undecided, since the lowest states are too close to rank with confidence.", "The ground state's Fermi level lies about 0.6 eV above a gap of about 5.8 eV, with 1 electron between them for every 11 atoms."]}, "run_times": {"this_property": ["Our DFT code, r²SCAN single point with density of states (11 atoms, 441 k-points, 2,304-point k-mesh for the density of states, spin-polarised): 52 s on 16 vCPUs (AMD EPYC)."]}}